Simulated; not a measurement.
{"formula": "Ni3MnSe8", "space_group": "R-3m", "property": "altermagnetism and spin splitting", "method": {"name": "r²SCAN+rVV10", "program": "dft", "known_error": "Its classing of a given order agreed with a second analysis for all 137 antiferromagnets in our tests, so it is as sure as the calculated order and structure."}, "notes": ["These values belong to the calculated collinear order, which may well not be the real one, and another order would have others.", "The remaining notes are on the crystal's structure and ground state.", "Without a U, r²SCAN+rVV10 can turn an insulating sulfide or selenide with moments into a metal, as r²SCAN did GaV₄S₈ in our tests, though most such metals had no gap in HSE06 either.", "r²SCAN+rVV10 can give a metal moments that are too large, or that the real one lacks, and can choose the wrong order."], "caution": "The crystal's structure or ground state is in some doubt; see the notes after the results.", "structure": {"cell": {"a": 7.005, "c": 16.747}, "sites": [["Ni", "9d", 0.5, 0, 0.5], ["Mn", "3b", 0, 0, 0.5], ["Se", "6c", 0, 0, 0.241], ["Se", "18h", 0.163, 0.837, 0.0886]], "relaxed_in": "r²SCAN+rVV10", "starting_structure": "a calculated one from the Alexandria database"}, "values": {"is_altermagnet": false, "largest_spin_moment_within_a_sphere_μB": 3.07}, "ground_state": {"method": "r²SCAN+rVV10", "program": "dft", "energy_above_hull_meV_per_atom": 42, "magnetic_order": "antiferromagnetic"}, "notes_on_the_results": {"notes": ["In the calculated order, spins are opposed in 2/3 of the Mn–Mn pairs at 6.89 Å and in 2/3 at 7.01 Å. The real crystal's pattern can be another.", "It isn't an altermagnet, since a translation takes one spin's atoms to the other's, which makes the two spins' bands the same at every k-point. None of the orders that were searched is one.", "The remaining notes are on the crystal's structure and ground state.", "In its magnetic order, a distortion strains the crystal by up to 0.5% and shifts atoms by up to 0.01 Å, which is averaged out in the structure that is given."]}}